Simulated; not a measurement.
{"formula": "Y2BiWO8", "space_group": "Cmmm", "property": "optical response and colour of a metal", "method": {"name": "r²SCAN", "program": "dft", "known_error": "In our tests on 21 metals, its reflectance near 633 nm missed the measured one by 4 percentage points in the median, but by 19 to 28 in copper, TiN and AuAl₂, and in an earlier test by 38 in VN."}, "notes": ["The spectrum is that of independent particles, without local fields or spin–orbit coupling. The free electrons' damping isn't calculated, but taken as 0.1 eV. The transitions between bands are smeared by 0.1 eV, and their lifetimes, which would smooth peaks and dips, are left out.", "A reflectance is a flat surface's at normal incidence, and the colour is that of its mirror reflection in daylight. They and ε are means over polarisations. The film is free-standing and has that mean ε, and the sunlight is AM1.5G. The sphere is far smaller than the wavelength, and a value for a range is a mean over photon energy. The dip is the lowest clear local minimum from 390 to 750 nm, and its place is only rough.", "The lowest plasmon is taken as the first energy at which ε₁ rises through zero with an ε₂ under 2, or under 5 if that zero is sharp. The strongest peak of energy loss can lie far higher."], "values": {"unscreened_plasma_energy_of_free_electrons_eV": 2.46, "least_unscreened_plasma_energy_over_polarisations_eV": 0.17, "polarisation_of_plasmon_and_onset": "along c", "lowest_plasmon_eV": 1.36, "interband_onset_eV": 1.64, "width_of_clear_window_above_plasmon_eV": 0.28, "reflectance_percent": {"450 nm": 14, "550 nm": 17, "633 nm": 15, "650 nm": 15}, "permittivity_at_633_nm": {"ε1": 4.7, "ε2": 1.4}, "dip_in_reflectance": {"wavelength_nm": 410, "reflectance_percent": 14}, "interband_ε2": {"0.5 eV": 0.0, "0.75 eV": 0.0, "1 eV": 0.03, "1.25 eV": 0.12, "1.5 eV": 0.35, "2 eV": 1.3, "3 eV": 1.2, "5 eV": 6.8}, "colour_CIELAB": {"L*": 48, "a*": -5, "b*": 4, "C*": 7}, "sunlight_absorbed_by_an_opaque_piece_percent": 77, "daylight_through_a_10_nm_film_percent": 78, "width_of_hyperbolic_range_eV": 0.99, "absorption_of_a_small_sphere_in_water_um2_per_um3": {"400 to 700 nm": 7.0, "700 to 1350 nm": 8.4}, "mean_interband_ε2_from_800_to_2500_nm": 0.09}, "structure": {"cell": {"a": 6.952, "b": 7.158, "c": 6.751}, "sites": [["Y", "4k", 0, 0, 0.2575], ["Bi", "2b", 0.5, 0, 0], ["W", "2c", 0.5, 0, 0.5], ["O", "4g", 0.1944, 0, 0], ["O", "4h", 0.2252, 0, 0.5], ["O", "8n", 0, 0.3185, 0.2854]], "relaxed_in": "r²SCAN", "starting_structure": "a calculated one from the Alexandria database"}, "ground_state": {"method": "r²SCAN", "program": "dft", "energy_above_hull_meV_per_atom": 131, "magnetic_order": "none"}, "notes_on_the_results": {"notes": ["The free electrons' plasma energy is 2.46 eV (2.3 along a, 0.2 along b and 3.6 along c). The plasmon is given for light polarised along c, where the crystal conducts best. With the transitions between bands, the lowest plasmon lies at 1.36 eV, where that polarisation's ε₁ rises through zero and ε₂, with the free electrons' part, is 0.85. By axis, the lowest plasmons are: 0.93 eV along a, none under 8 eV along b and 1.36 eV along c.", "Up to 8 eV, the mean ε₂ of the transitions between bands has local peaks of 2.6 at 2.4 eV and 8.3 at 4.8 eV. For light polarised along c, the ε₂ of the transitions between bands first reaches 1 at 1.64 eV. It stays under 1 from the plasmon up to 1.64 eV, which is a clear window of 0.28 eV.", "Between 0.5 and 5 eV, a small sphere of it in water absorbs with its most prominent peak at 1.13 eV, where its cross-section for each volume is 39 μm² per μm³ and ε is −3.4 + 1.0i for the polarisation that absorbs most. The sphere's plasmon needs ε₁ near −3.5 and a small ε₂.", "From 0.3 eV, the lowest energy that is looked at, to 1.29 eV the crystal is hyperbolic: ε₁ is negative for one polarisation and positive for another, and in both larger in size than ε₂. The loss matters least at 0.81 eV, where ε is −1.9 + 0.97i along a, 4.5 + 0.01i along b and −13 + 2.4i along c. Its upper end is set by the negative ε₁, and just beyond it ε is −0.78 + 0.87i along c.", "The remaining notes are on the crystal's structure and ground state.", "The ground state's Fermi level lies about 0.9 eV below a gap of about 1.2 eV, with 1 hole between them for every 12 atoms."]}, "run_times": {"this_property": ["r²SCAN single point with independent-particle optics (12 atoms, 392 k-points, 196-point k-mesh for the optics, 118 bands, k·p interpolation between the k-points): 94 s on 4 vCPUs (AMD EPYC)."]}}